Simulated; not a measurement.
{"material": "amorphous Ge₁₂As₇S₈₁", "family": "selector and phase-change alloys", "design": {"base": "S", "second": "Ge", "second_percent": 12, "third": "As", "third_percent": 7, "fourth": null, "fourth_percent": 0}, "nominal_atomic_percent": {"As": 7.0, "Ge": 12.0, "S": 81.0}, "method": "One cell of this glass, which learned potentials quenched from the melt and DFT then relaxed. One cell's values scatter about the glass's. The melts were cooled under a load, which was chosen to bring six trial glasses near their measured densities. So fast a quench leaves more disorder than a real glass has, and the composition may really crystallise or unmix. VASP then calculated the cells in r²SCAN+rVV10 at one k-point, without spin. A learned potential proposes how the ions follow a strain or a field, and directions in which it slides are pinned. That can leave one cell's modulus a fifth too high. The moduli are Voigt's averages, an upper bound. Neighbours are counted within 0.4 Å of the sum of their covalent radii but not across four-membered rings, and their means are over the atoms. The mean bond length averages each kind of bond's median. The formation energy is from the elements' crystals and molecules, with no correction. The electrons' responses are plain r²SCAN's. The spectrum is of independent electrons on a finer mesh, with the empty bands raised by HSE06's shift. Tauc's line is fitted where α is 100,000 to 400,000 per cm. The index is at 1550 nm, from that spectrum alone. The index leaves out the defects' absorption, below the Tauc gap or under 0.25 eV in r²SCAN. A nearly gapless cell's index can be a fifth from the others'.", "check_against_measurements": {"summary": "Against measurements on chalcogenide films and glasses, this method's mean error, and its root-mean-square error in a change, were: density 3% low and 4% (32 cases, and 1 with no value); Young's modulus 14% low and 20% (32 cases); index 7% high and 11% (18 cases); dielectric constant κ 4% high and 24% (8 cases, and 2 with no value); Tauc gap 22% low and 29% (27 cases). Over amorphous materials of all sorts, they were 1% high and 2% for 50 bond lengths, and 1% high and 13% for 53 coordination numbers. Between like materials the Tauc gap did no better than predicting no change. There were too few cases to judge dielectric constant κ. No formation energy or thermal conductivity was compared.", "properties": {"density": {"bar": "met", "least_change_taken_as_resolved": "10%"}, "Young's modulus": {"bar": "missed, with an error in a change of 20%, against a bar of 13% and 44% for predicting no change", "least_change_taken_as_resolved": "22%"}, "refractive index": {"bar": "missed, with an error in a change of 11%, against a bar of 3.5% and 22% for predicting no change", "least_change_taken_as_resolved": "13%"}, "mean bond length": {"bar": "missed, with an error in a change of 2.7% among films, against a bar of 2% and 22% for predicting no change", "least_change_taken_as_resolved": "4%"}, "mean coordination number": {"bar": "missed, with an error in a change of 13% (15% among films), against a bar of 10% and 69% for predicting no change", "least_change_taken_as_resolved": "17%"}}, "failed": {"Tauc gap, between like materials": "an error in a change of 29%, against a bar of 9% and 24% for predicting no change"}}, "atoms_in_the_cell": {"As": 8, "Ge": 12, "S": 83}, "density_g_per_cm3": 2.382, "youngs_modulus_gpa": 9.676, "mean_coordination": 2.311, "mean_bond_length_angstrom": 2.175, "formation_energy_ev_per_atom": -0.07, "bulk_modulus_gpa": 8.966, "shear_modulus_gpa": 3.665, "failures": [], "structure_from_the_learned_potential": {"cubic_cell_side_angstrom": 13.952, "positions_angstrom": {"As": [[5.953, 8.088, 6.568], [13.475, 8.004, 9.663], [8.846, 13.432, 3.022], [1.443, 11.441, 4.292], [5.792, 13.009, 12.307], [9.039, 3.707, 0.313], [13.85, 13.386, 6.649], [10.498, 7.226, 2.349]], "Ge": [[8.222, 10.211, 10.901], [13.93, 10.716, 12.009], [12.527, 4.541, 0.702], [5.234, 8.833, 12.03], [3.488, 3.117, 1.156], [4.912, 10.743, 4.732], [1.569, 5.58, 6.404], [2.987, 11.39, 13.01], [0.772, 4.355, 3.316], [4.8, 5.899, 13.699], [6.801, 5.844, 10.952], [11.557, 10.234, 0.608]], "S": [[9.975, 6.231, 5.593], [10.067, 9.044, 10.375], [4.877, 1.532, 1.937], [1.639, 7.417, 10.445], [12.868, 1.654, 8.482], [7.213, 9.542, 12.762], [5.73, 4.436, 6.37], [5.12, 9.027, 3.318], [4.248, 8.022, 13.846], [8.917, 2.381, 9.834], [7.154, 0.366, 13.644], [11.93, 11.358, 12.681], [10.424, 12.673, 4.512], [1.956, 10.197, 0.64], [8.342, 7.686, 1.966], [11.647, 0.356, 4.381], [13.734, 8.302, 7.409], [7.799, 13.196, 9.643], [5.089, 7.402, 4.592], [9.843, 12.909, 1.042], [10.455, 2.832, 11.029], [11.41, 8.061, 0.399], [6.848, 11.834, 4.976], [5.804, 3.2, 4.772], [4.318, 5.095, 1.749], [0.396, 1.861, 11.843], [9.171, 7.52, 6.886], [13.514, 3.236, 4.867], [0.798, 9.07, 13.329], [0.302, 4.806, 13.239], [3.542, 12.269, 3.92], [1.517, 2.65, 2.057], [4.323, 13.397, 9.278], [0.961, 13.622, 3.662], [10.882, 8.928, 3.856], [13.857, 10.224, 9.844], [8.8, 4.353, 2.517], [13.94, 3.845, 11.478], [7.505, 5.883, 2.691], [4.381, 1.355, 8.327], [11.84, 2.918, 2.09], [13.057, 0.004, 2.902], [9.436, 10.915, 0.774], [10.366, 2.008, 1.029], [11.182, 0.859, 11.557], [11.143, 0.373, 7.947], [6.954, 5.737, 13.166], [7.698, 4.268, 7.244], [7.757, 11.777, 8.189], [4.132, 0.171, 11.167], [12.858, 9.181, 3.46], [6.771, 10.257, 9.177], [0.409, 0.321, 8.713], [5.995, 3.969, 10.018], [12.9, 10.865, 2.289], [2.306, 5.892, 9.305], [6.435, 2.022, 0.655], [6.067, 1.296, 5.516], [1.296, 12.499, 12.095], [7.119, 2.527, 10.924], [13.531, 5.878, 2.215], [7.977, 8.919, 5.906], [7.653, 11.527, 3.095], [9.036, 4.232, 5.814], [3.062, 6.728, 7.547], [12.643, 1.283, 12.868], [3.371, 4.927, 12.3], [2.36, 5.519, 4.32], [8.891, 5.937, 10.129], [3.635, 2.981, 12.859], [9.086, 12.296, 11.004], [4.253, 0.807, 6.383], [5.384, 7.449, 10.283], [1.233, 11.598, 6.582], [1.57, 3.544, 7.385], [1.243, 2.403, 5.717], [4.587, 9.926, 6.747], [12.007, 12.517, 7.787], [10.647, 5.163, 13.646], [9.884, 7.256, 11.333], [3.85, 10.371, 11.21], [13.426, 6.427, 6.653], [4.466, 12.573, 0.146]]}}, "structure_relaxed_by_dft": {"cubic_cell_side_angstrom": 14.227, "positions_angstrom": {"As": [[6.054, 8.15, 6.644], [13.75, 7.99, 9.98], [9.235, 13.575, 3.239], [2.106, 11.623, 3.977], [5.71, 13.412, 12.41], [9.25, 3.781, 0.297], [0.138, 13.024, 6.491], [10.726, 7.269, 2.433]], "Ge": [[8.344, 10.581, 11.546], [14.055, 10.877, 12.287], [12.782, 4.405, 0.64], [5.242, 9.19, 12.423], [3.511, 3.377, 1.113], [5.335, 11.163, 5.169], [1.293, 5.614, 6.601], [2.861, 11.841, 13.074], [0.736, 4.312, 3.373], [4.702, 6.213, 13.996], [6.776, 6.129, 11.347], [11.929, 10.345, 0.903]], "S": [[9.879, 6.136, 5.654], [10.176, 9.313, 11.222], [5.045, 1.839, 1.746], [1.769, 7.884, 10.504], [13.405, 0.536, 8.506], [7.162, 9.891, 13.308], [5.584, 4.885, 5.965], [5.58, 9.63, 3.538], [4.194, 8.35, 14.207], [8.933, 2.87, 9.736], [7.138, 0.425, 13.782], [12.346, 11.731, 13.429], [11.035, 12.858, 4.435], [1.902, 10.665, 0.496], [8.547, 7.662, 2.015], [12.345, 0.166, 4.128], [13.851, 8.397, 7.716], [8.232, 13.622, 10.359], [5.266, 7.853, 4.531], [9.805, 12.969, 1.118], [10.594, 3.207, 10.783], [11.7, 8.181, 0.52], [7.328, 12.158, 5.51], [5.808, 3.645, 4.482], [4.13, 5.415, 1.762], [0.208, 2.0, 11.689], [9.344, 7.443, 7.082], [13.661, 3.101, 4.743], [0.919, 9.336, 13.502], [0.288, 4.768, 13.484], [3.928, 12.81, 4.713], [1.694, 2.663, 2.184], [4.891, 13.878, 9.169], [1.334, 13.783, 3.474], [11.072, 8.866, 4.015], [13.483, 10.23, 10.224], [9.036, 4.339, 2.525], [14.131, 4.029, 11.621], [7.689, 5.833, 2.655], [5.905, 1.072, 8.134], [12.121, 2.561, 1.758], [13.724, 13.89, 2.632], [9.762, 10.923, 1.148], [10.496, 1.934, 0.687], [11.234, 1.183, 11.191], [12.062, 13.234, 8.877], [6.869, 5.908, 13.56], [7.336, 4.57, 7.279], [8.24, 12.264, 8.849], [4.376, 0.42, 11.007], [13.091, 8.976, 3.723], [7.084, 10.764, 9.682], [0.978, 13.8, 8.494], [5.984, 4.244, 10.38], [13.317, 10.724, 2.655], [2.311, 6.177, 9.549], [6.471, 2.197, 0.269], [4.737, 1.767, 5.113], [1.147, 12.657, 11.918], [7.301, 2.884, 11.104], [13.731, 5.745, 2.211], [8.173, 8.93, 6.269], [8.24, 11.603, 3.731], [8.883, 4.244, 6.138], [2.899, 6.745, 7.653], [12.673, 1.369, 12.581], [3.314, 5.253, 12.536], [2.188, 5.529, 4.545], [8.905, 6.291, 10.646], [3.555, 3.297, 13.084], [9.329, 12.611, 11.793], [4.344, 2.025, 7.021], [5.449, 7.817, 10.664], [1.126, 11.056, 5.917], [0.97, 3.579, 7.564], [0.987, 2.385, 5.898], [4.894, 10.055, 7.045], [12.579, 11.886, 7.379], [10.931, 5.162, 13.903], [9.757, 7.517, 12.068], [3.936, 10.717, 11.456], [13.47, 6.58, 6.892], [4.12, 13.369, 14.05]]}}, "run_times": ["melt and quench on a learned NEP in LAMMPS, and an anneal on PET-MAD-S 1.6, 6 runs (97 to 103 atoms): 771 to 1,485 s each on 4 vCPUs (AMD EPYC, Intel Xeon).", "r²SCAN+rVV10 relaxation in VASP, 6 runs (97 to 103 atoms): 323 to 2,595 s each on 16 vCPUs (AMD EPYC, Intel Xeon).", "r²SCAN response to a field in VASP, 3 runs (97 to 102 atoms): 921 to 1,943 s each on 16 vCPUs (AMD EPYC, Intel Xeon).", "r²SCAN+rVV10 force constants in VASP, 3 runs (97 to 102 atoms): 438 to 624 s each on 16 vCPUs (AMD EPYC, Intel Xeon).", "r²SCAN+rVV10 elastic constants in VASP, 5 runs (97 to 103 atoms): 850 to 3,589 s each on 16 vCPUs (AMD EPYC, Intel Xeon).", "HSE06 levels in VASP, 4 runs (97 to 103 atoms): 126 to 1,207 s each on 16 vCPUs (AMD EPYC, Intel Xeon).", "r²SCAN optical spectrum in VASP, 4 runs (97 to 103 atoms): 385 to 1,070 s each on 16 vCPUs (AMD EPYC, Intel Xeon).", "r²SCAN+rVV10 elastic constants in VASP, with no result: 1,065 s on 16 vCPUs (AMD EPYC).", "r²SCAN response to a field in VASP, with no result: 359 s on 16 vCPUs (AMD EPYC)."]}